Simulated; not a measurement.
{"formula": "HoCuS2", "space_group": "Pnma", "property": "point defect", "of": {"defect": "S vacancy", "site": ["S", "4c", 0.2965, 0.25, 0.258]}, "method": {"name": "HSE06 supercell at one k-point, with the atoms held where r²SCAN left them after a search in PBEsol, and corrected for its size", "program": "VASP 6.6.1, with our DFT code for the band gap and the permittivities, and pydefect 0.10.1 for the correction", "known_error": "Seven anion vacancies' levels were 0.5 eV from measured ones on average."}, "notes": ["Only the nearest neighbours are listed, so longer bonds may be left out.", "The remaining notes are on the crystal's structure and ground state.", "Ho is calculated as trivalent, with its 4f electrons held in the core, so their moment and levels are left out. Its PAW file is pslibrary's, regenerated with an added f projector that was set by agreement with VASP.", "r²SCAN puts Cu's and Ag's filled d levels too high, so such a compound's gap is typically 0.6 to 1.1 eV too narrow, and can close."], "caution": "Some of these results are doubtful; see the notes after them.", "structure": {"cell": {"a": 13.345, "b": 3.925, "c": 6.225}, "sites": [["Ho", "4c", 0.1342, 0.25, 0.0009], ["Cu", "4c", 0.4562, 0.25, 0.1225], ["S", "4c", 0.2965, 0.25, 0.258], ["S", "4c", 0.4606, 0.25, 0.7452]], "relaxed_in": "r²SCAN", "starting_structure": "a measured one from the Crystallography Open Database"}, "values": {"host_band_gap_eV": 2.63, "stable_charges": [2, 0], "further_charges_may_be_stable": true, "transition_levels": [{"charges": "+2/0", "above_valence_band_eV": 1.27, "below_conduction_band_eV": 1.36}]}, "ground_state": {"method": "r²SCAN", "program": "our DFT code", "energy_above_hull_meV_per_atom": 0, "magnetic_order_without_4f_moments": "none"}, "notes_on_the_results": {"notes": ["Charges from +2 to −2 were calculated, in a supercell of 64 atoms whose images lie 10.0 Å apart. There, at one mean-value k-point, away from Γ, VASP relaxed 14 defect structures with PBEsol, and then, with r²SCAN, the best at each charge that the defect held. A relaxation stops, often at its first step in the second functional, once it is predicted to gain under 4 meV more in the first or 8 meV in the second, and that gain is counted. One that runs out of steps may have up to 50 meV left. The size correction (after Kumagai and Oba) uses a static permittivity of 13.4 to 16.3 by axis. Of two sites it is on the one that is lowest at a charge of +2, by 0.27 eV in PBEsol. Its other charges were started only there, and on another site its levels may differ.", "VASP then ran HSE06 on five of the defect's structures and on the perfect cell, with the atoms held. Those are the states that were stable in r²SCAN or might become so, and the hybrid hasn't tested any other charge. The valence-band top is the perfect cell's highest level, moved by r²SCAN's step from its k-point to the true top, and the gap of 2.6 eV is HSE06's by our DFT code. The 4f electrons of Ho are held in the core, so any band edge, level or trapping that they would bring is left out.", "As the Fermi level rises through the gap, the defect's charge seems to go from +2 to 0. (+2/0) lies 1.27 eV above the valence-band top and 1.36 eV below the conduction-band bottom. It takes more than one electron at once, but there the charge +1 lies 0.08 eV higher, so near that a negative U isn't shown. No negative state was found to be stable in the gap (though the crossing (0/−1) lies only 0.14 eV inside the conduction band).", "Counting from the valence-band top, the study from r²SCAN's energies, in the same gap, has (+2/0) at 1.26 eV.", "At a charge of +2, its nearest Cu (at first 2.29 Å away) moves about 0.65 Å outwards, and its 3 nearest Ho (at first 2.64 to 2.69 Å away) move about 0.3 Å outwards. At a charge of 0, one Cu atom nearby moves 1.2 Å towards the site, and then has 1 S at 2.57 Å and 3 Ho at 2.94 to 3.05 Å.", "The study in r²SCAN has these doubts, which the hybrid hasn't tested. A separate search, for the crystal's doping limits, found this defect lower, with a formation energy at the valence-band top of 5.15 eV at a charge of −1, 7.50 eV at −2 and 10.53 eV at −3, though perhaps on another site. So a stable charge or a level may be missing or wrong here.", "HSE06 often makes so wide a gap too narrow, by a few tenths of an eV or, in the widest, by over 2 eV, so levels may lie further from one edge or both than is given, and one just inside the true gap may be missed."]}, "run_times": {"this_property": ["Our DFT code, r²SCAN single point (16 atoms, 30 k-points): 13 s on 4 vCPUs (AMD EPYC).", "Our DFT code, HSE06 single point with band energies (16 atoms, 30 k-points, bands at 4 k-points): 3.0 min on 16 vCPUs (AMD EPYC).", "Our DFT code, r²SCAN single point with band energies (16 atoms, 64 k-points, bands at 4 k-points): 20 s on 4 vCPUs (AMD EPYC).", "Our DFT code, r²SCAN DFPT Γ-point phonons, permittivity and Born charges with their ground state (16 atoms, 48 k-points, 384-point k-mesh for the field's response in a reduced basis): 8.2 min on 16 vCPUs (AMD EPYC).", "pydefect, finite-size charge corrections, 21 runs: 2 to 3 s each on 4 vCPUs, summing to 47 s.", "Its runs, timed or not, include those on the perfect crystal, and the semilocal search for the defect's structures."]}}